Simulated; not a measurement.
{"formula": "Li2ZnSnS4", "space_group": "Pc", "property": "shifts of the vibrations at Γ with pressure", "method": {"name": "harmonic modes at Γ, from force constants by perturbation theory in r²SCAN, in cells with 2% less and more volume, with the shape and atoms relaxed", "program": "The DFT code, with our own scripts for the modes and their slopes", "known_error": "In our tests on 14 insulators without moments, half of 62 measured slopes, all under 10 cm⁻¹ per GPa, were met within 0.4, and nine in ten within 1.1."}, "notes": ["A Grüneisen parameter is −d ln ν/d ln V, and a slope is that times the frequency over the bulk modulus, both at zero pressure and 0 K.", "In our tests, two codes' Grüneisen parameters differed by up to 0.15 for lines above 170 cm⁻¹, and mostly by up to 0.4 for those from 90 to 150, and none under 90 was compared. For a line near 90 cm⁻¹ that pressure softens fast, they were −5.9 and −4.4.", "Polar modes are taken at their transverse frequencies.", "The cell's angles change too, so the axes' changes needn't add up to the volume's.", "The values leave out spin–orbit coupling.", "The remaining notes are on the crystal's structure and ground state.", "The gap in r²SCAN is typically 20 to 30% too narrow, by our tests."], "structure": {"cell": {"a": 6.393, "b": 6.734, "c": 10.211, "beta": 128.72}, "sites": [["Li", "2a", 0, 0.1633, 0], ["Li", "2a", 0.253, 0.3346, 0.7535], ["Zn", "2a", 0.7475, 0.3263, 0.2506], ["Sn", "2a", 0.4989, 0.1724, 0.5024], ["S", "2a", 0.116, 0.1799, 0.4964], ["S", "2a", 0.3832, 0.3271, 0.2529], ["S", "2a", 0.6262, 0.1657, 0.0087], ["S", "2a", 0.866, 0.3446, 0.7487]], "relaxed_in": "r²SCAN", "starting_structure": "a calculated one from the Materials Project"}, "values": {"highest_mode_slope_cm-1_per_GPa": 15.2, "highest_mode_gruneisen_parameter": 1.63, "least_gruneisen_parameter_of_modes_from_50_cm-1": -0.8, "modes": [{"frequency_cm-1": 65, "symmetry": "A″", "allowed_in": "Raman and infrared", "gruneisen_parameter": -0.8, "slope_cm-1_per_GPa": -1.3, "kinetic_energy_and_motion": "Sn 57%, S 34%"}, {"frequency_cm-1": 67, "symmetry": "A′", "allowed_in": "Raman and infrared", "gruneisen_parameter": -0.8, "slope_cm-1_per_GPa": -1.2, "kinetic_energy_and_motion": "Sn 45%, S 28%, Zn 26%"}, {"frequency_cm-1": 72, "symmetry": "A″", "allowed_in": "Raman and infrared", "gruneisen_parameter": -0.7, "slope_cm-1_per_GPa": -1.1, "kinetic_energy_and_motion": "Zn 42%, S 37%, Sn 18%"}, {"frequency_cm-1": 82, "symmetry": "A″", "allowed_in": "Raman and infrared", "gruneisen_parameter": -0.3, "slope_cm-1_per_GPa": -0.5, "kinetic_energy_and_motion": "Sn 40%, Zn 34%, S 25%"}, {"frequency_cm-1": 101, "symmetry": "A′", "allowed_in": "Raman and infrared", "gruneisen_parameter": -0.7, "slope_cm-1_per_GPa": -1.7, "kinetic_energy_and_motion": "Zn 41%, S 30%, Sn 25%"}, {"frequency_cm-1": 105, "symmetry": "A″", "allowed_in": "Raman and infrared", "gruneisen_parameter": 0.1, "slope_cm-1_per_GPa": 0.2, "kinetic_energy_and_motion": "Zn 43%, S 34%, Sn 18%"}, {"frequency_cm-1": 106, "symmetry": "A′", "allowed_in": "Raman and infrared", "gruneisen_parameter": 0.2, "slope_cm-1_per_GPa": 0.6, "kinetic_energy_and_motion": "Zn 37%, S 33%, Sn 25%"}, {"frequency_cm-1": 118, "symmetry": "A′", "allowed_in": "Raman and infrared", "gruneisen_parameter": 0.0, "slope_cm-1_per_GPa": 0.0, "kinetic_energy_and_motion": "S 73%"}, {"frequency_cm-1": 120, "symmetry": "A′", "allowed_in": "Raman and infrared", "gruneisen_parameter": 0.0, "slope_cm-1_per_GPa": -0.1, "kinetic_energy_and_motion": "Zn 52%, Sn 24%, S 21%"}, {"frequency_cm-1": 126, "symmetry": "A″", "allowed_in": "Raman and infrared", "gruneisen_parameter": 0.1, "slope_cm-1_per_GPa": 0.5, "kinetic_energy_and_motion": "S 61%, Zn 29%"}, {"frequency_cm-1": 131, "symmetry": "A″", "allowed_in": "Raman and infrared", "gruneisen_parameter": 0.0, "slope_cm-1_per_GPa": 0.0, "kinetic_energy_and_motion": "S 42%, Zn 33%, Sn 16%"}, {"frequency_cm-1": 141, "symmetry": "A′", "allowed_in": "Raman and infrared", "gruneisen_parameter": -0.1, "slope_cm-1_per_GPa": -0.4, "kinetic_energy_and_motion": "S 59%, Sn 21%"}, {"frequency_cm-1": 142, "symmetry": "A″", "allowed_in": "Raman and infrared", "gruneisen_parameter": 0.0, "slope_cm-1_per_GPa": 0.1, "kinetic_energy_and_motion": "S 57%, Sn 30%"}, {"frequency_cm-1": 152, "symmetry": "A′", "allowed_in": "Raman and infrared", "gruneisen_parameter": -0.2, "slope_cm-1_per_GPa": -0.6, "kinetic_energy_and_motion": "S 70%"}, {"frequency_cm-1": 162, "symmetry": "A″", "allowed_in": "Raman and infrared", "gruneisen_parameter": 0.9, "slope_cm-1_per_GPa": 3.3, "kinetic_energy_and_motion": "S 81%"}, {"frequency_cm-1": 175, "symmetry": "A″", "allowed_in": "Raman and infrared", "gruneisen_parameter": 0.88, "slope_cm-1_per_GPa": 3.7, "kinetic_energy_and_motion": "S 75%"}, {"frequency_cm-1": 193, "symmetry": "A′", "allowed_in": "Raman and infrared", "gruneisen_parameter": 1.49, "slope_cm-1_per_GPa": 6.9, "kinetic_energy_and_motion": "S 96%"}, {"frequency_cm-1": 244, "symmetry": "A″", "allowed_in": "Raman and infrared", "gruneisen_parameter": 0.84, "slope_cm-1_per_GPa": 4.9, "kinetic_energy_and_motion": "S 75%; stretches Zn–S"}, {"frequency_cm-1": 255, "symmetry": "A′", "allowed_in": "Raman and infrared", "gruneisen_parameter": 1.11, "slope_cm-1_per_GPa": 6.7, "kinetic_energy_and_motion": "S 87%; stretches Zn–S"}, {"frequency_cm-1": 256, "symmetry": "A″", "allowed_in": "Raman and infrared", "gruneisen_parameter": 0.88, "slope_cm-1_per_GPa": 5.4, "kinetic_energy_and_motion": "S 68%, Zn 18%; stretches Zn–S"}, {"frequency_cm-1": 259, "symmetry": "A′", "allowed_in": "Raman and infrared", "gruneisen_parameter": 1.0, "slope_cm-1_per_GPa": 6.2, "kinetic_energy_and_motion": "S 63%, Zn 24%; stretches Zn–S"}, {"frequency_cm-1": 264, "symmetry": "A′", "allowed_in": "Raman and infrared", "gruneisen_parameter": 0.96, "slope_cm-1_per_GPa": 6.1, "kinetic_energy_and_motion": "S 58%, Zn 24%; stretches Zn–S"}, {"frequency_cm-1": 275, "symmetry": "A′", "allowed_in": "Raman and infrared", "gruneisen_parameter": 0.88, "slope_cm-1_per_GPa": 5.8, "kinetic_energy_and_motion": "S 66%, Zn 20%; stretches Zn–S"}, {"frequency_cm-1": 277, "symmetry": "A″", "allowed_in": "Raman and infrared", "gruneisen_parameter": 1.06, "slope_cm-1_per_GPa": 7.0, "kinetic_energy_and_motion": "S 71%, Zn 25%; stretches Zn–S"}, {"frequency_cm-1": 290, "symmetry": "A″", "allowed_in": "Raman and infrared", "gruneisen_parameter": 1.04, "slope_cm-1_per_GPa": 7.2, "kinetic_energy_and_motion": "S 74%, Zn 19%; stretches Zn–S"}, {"frequency_cm-1": 331, "symmetry": "A″", "allowed_in": "Raman and infrared", "gruneisen_parameter": 1.1, "slope_cm-1_per_GPa": 8.7, "kinetic_energy_and_motion": "S 70%, Li 27%"}, {"frequency_cm-1": 332, "symmetry": "A′", "allowed_in": "Raman and infrared", "gruneisen_parameter": 2.05, "slope_cm-1_per_GPa": 16.3, "kinetic_energy_and_motion": "Li 65%, S 27%"}, {"frequency_cm-1": 337, "symmetry": "A″", "allowed_in": "Raman and infrared", "gruneisen_parameter": 2.52, "slope_cm-1_per_GPa": 20.3, "kinetic_energy_and_motion": "Li 76%, S 21%"}, {"frequency_cm-1": 339, "symmetry": "A′", "allowed_in": "Raman and infrared", "gruneisen_parameter": 1.2, "slope_cm-1_per_GPa": 9.7, "kinetic_energy_and_motion": "S 60%, Li 32%; stretches Sn–S"}, {"frequency_cm-1": 341, "symmetry": "A′", "allowed_in": "Raman and infrared", "gruneisen_parameter": 1.37, "slope_cm-1_per_GPa": 11.2, "kinetic_energy_and_motion": "S 57%, Li 37%"}, {"frequency_cm-1": 343, "symmetry": "A′", "allowed_in": "Raman and infrared", "gruneisen_parameter": 1.88, "slope_cm-1_per_GPa": 15.4, "kinetic_energy_and_motion": "Li 54%, S 42%"}, {"frequency_cm-1": 343, "symmetry": "A″", "allowed_in": "Raman and infrared", "gruneisen_parameter": 1.88, "slope_cm-1_per_GPa": 15.4, "kinetic_energy_and_motion": "Li 58%, S 35%"}, {"frequency_cm-1": 345, "symmetry": "A′", "allowed_in": "Raman and infrared", "gruneisen_parameter": 1.52, "slope_cm-1_per_GPa": 12.5, "kinetic_energy_and_motion": "S 58%, Li 33%; stretches Sn–S"}, {"frequency_cm-1": 349, "symmetry": "A″", "allowed_in": "Raman and infrared", "gruneisen_parameter": 1.44, "slope_cm-1_per_GPa": 12.0, "kinetic_energy_and_motion": "S 60%, Li 29%; stretches Sn–S"}, {"frequency_cm-1": 351, "symmetry": "A″", "allowed_in": "Raman and infrared", "gruneisen_parameter": 0.82, "slope_cm-1_per_GPa": 6.9, "kinetic_energy_and_motion": "S 74%, Sn 17%; stretches Sn–S"}, {"frequency_cm-1": 352, "symmetry": "A′", "allowed_in": "Raman and infrared", "gruneisen_parameter": 1.54, "slope_cm-1_per_GPa": 12.9, "kinetic_energy_and_motion": "S 61%, Li 31%; stretches Sn–S"}, {"frequency_cm-1": 354, "symmetry": "A″", "allowed_in": "Raman and infrared", "gruneisen_parameter": 1.79, "slope_cm-1_per_GPa": 15.1, "kinetic_energy_and_motion": "Li 49%, S 45%"}, {"frequency_cm-1": 354, "symmetry": "A′", "allowed_in": "Raman and infrared", "gruneisen_parameter": 1.38, "slope_cm-1_per_GPa": 11.7, "kinetic_energy_and_motion": "S 60%, Li 31%; stretches Sn–S"}, {"frequency_cm-1": 358, "symmetry": "A″", "allowed_in": "Raman and infrared", "gruneisen_parameter": 2.27, "slope_cm-1_per_GPa": 19.4, "kinetic_energy_and_motion": "Li 80%, S 19%"}, {"frequency_cm-1": 359, "symmetry": "A′", "allowed_in": "Raman and infrared", "gruneisen_parameter": 1.93, "slope_cm-1_per_GPa": 16.6, "kinetic_energy_and_motion": "Li 59%, S 37%"}, {"frequency_cm-1": 367, "symmetry": "A″", "allowed_in": "Raman and infrared", "gruneisen_parameter": 1.19, "slope_cm-1_per_GPa": 10.4, "kinetic_energy_and_motion": "S 49%, Li 39%"}, {"frequency_cm-1": 368, "symmetry": "A′", "allowed_in": "Raman and infrared", "gruneisen_parameter": 2.24, "slope_cm-1_per_GPa": 19.7, "kinetic_energy_and_motion": "Li 79%, S 21%"}, {"frequency_cm-1": 369, "symmetry": "A″", "allowed_in": "Raman and infrared", "gruneisen_parameter": 2.19, "slope_cm-1_per_GPa": 19.3, "kinetic_energy_and_motion": "Li 74%, S 24%"}, {"frequency_cm-1": 374, "symmetry": "A′", "allowed_in": "Raman and infrared", "gruneisen_parameter": 2.08, "slope_cm-1_per_GPa": 18.6, "kinetic_energy_and_motion": "Li 84%, S 16%"}, {"frequency_cm-1": 390, "symmetry": "A″", "allowed_in": "Raman and infrared", "gruneisen_parameter": 1.63, "slope_cm-1_per_GPa": 15.2, "kinetic_energy_and_motion": "Li 69%, S 30%"}], "bulk_modulus_GPa": 42, "percent_change_of_axes_for_1_percent_of_volume": {"a": 0.3, "b": 0.29, "c": 0.37}}, "ground_state": {"method": "r²SCAN", "program": "dft", "energy_above_hull_meV_per_atom": 0, "magnetic_order": "none"}, "notes_on_the_results": {"notes": ["A separate calculation of its harmonic spectrum, by frozen waves, found no imaginary mode at its own wavevectors."]}, "run_times": {"this_property": ["r²SCAN relaxation in a fixed cell, 7 runs (16 atoms, 120 k-points): from 17 s (3 steps) to 32 s (4 steps) on 16 vCPUs (AMD EPYC), summing to 2.8 min.", "r²SCAN DFPT Γ-point phonons with their ground state, 3 runs (16 atoms, 48 k-points): 30 to 73 s each on 16 vCPUs, summing to 2.7 min.", "Together these used 88 vCPU-minutes."]}}